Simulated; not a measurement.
{"material": "amorphous Ti₀.₈Zr₀.₂O₂ on SiGe₃", "family": "amorphous insulators on silicon, germanium and other cubic channels", "design": {"channel": "SiGe3", "host": "Ti", "guest": "Zr", "share": 0.2, "nitrogen": 0}, "what": "one cell of amorphous Ti₀.₈Zr₀.₂O₂", "formula": "Ti28Zr7O70", "method": "Quenched from the melt with the learned potential PET-MAD, which also gave the vibrations, and relaxed with its cell in r²SCAN (our DFT code). The gap with vibrations is from one snapshot, so its difference from the gap at rest is noisy. A gap is at Γ. It passes over one filled level for every 20 anions, and up to as many empty ones that are spread over fewer than ten atoms. The number of empty levels that are passed over is 2 in r²SCAN, 0 in HSE06, and in dielectric-dependent PBE0 0 at rest and 1 in the snapshot. So those four gaps may not all end on the same level. With no empty level passed over in each, and the same filled ones, the gaps would be 3.18, 4.38, 4.68 and 4.45 eV. Our DFT code is version 0.2.0, and VASP is version 6.6.1, in our patched build r10. PET-MAD gives forces in two ways, as the gradient of its energy and by a quicker direct prediction, which needn't agree with it. This cell was quenched with the gradient, and the glasses in the method's own check against measurements with the direct forces. The optical permittivity is from r²SCAN in VASP.", "check_against_measurements": {"summary": "This method failed its check, against internal photoemission from one group on 12 channels and photoemission from seven groups on silicon. Between channels, a change in the insulator's conduction edge over the channel's valence edge was 0.68 eV off (root mean square), where 0.5 was allowed and predicting no change gives 0.70. A change of insulator was 0.69 eV off for electrons, against 0.64, and 0.87 for holes, against 0.92. Without silica, both were about twice as far off as predicting no change. Against internal photoemission, the conduction edges of insulators other than silica lay 0.5 eV too low on silicon, on average, and 0.5 eV too high on germanium. Barriers for holes were 0.7 eV too high on average, and Al₂O₃'s and HfO₂'s on silicon 0.9 to 2.3 eV too high. Nine of the alloy channels weren't compared, SiGe among them. The channel's gap, which the barrier for electrons subtracts, is unchecked, as are the density, the permittivity and the bonds.", "properties": {}}, "caveats": ["By our own rule, a cell is partly crystallised if its cations' strongest Bragg peak is over half a perfect crystal's. Glassy ones have 0.15 to 0.4 of it, and some lie between.", "The hybrid's gaps of these glasses can miss those of real films by about 2 eV either way. Silica's is 9.9 eV against a measured 8.9 (Afanas'ev and Stesmans, 2000)."], "quench_ps": 13.8, "partly_crystallised": false, "density_g_cm3": 3.941, "optical_permittivity_zz": 4.948, "gap_ev": {"r2scan": 3.306, "hse06": 4.376, "dielectric_dependent_pbe0": 4.683, "dielectric_dependent_pbe0_with_vibrations": 4.655}, "cations": {"Ti": {"anions_around": 5.571, "median_bond_angstrom": 1.93}, "Zr": {"anions_around": 7.0, "median_bond_angstrom": 2.159}}, "largest_force_left_ev_angstrom": 0.039, "structure_from_learned_potential": {"lattice_angstrom": [[10.923, 0.0, 0.0], [0.0, 10.923, 0.0], [0.0, 0.0, 10.923]], "sites_fractional": [["O", 0.4178, 0.6173, 0.9447], ["Ti", 0.8119, 0.4435, 0.4221], ["Ti", 0.0405, 0.4674, 0.2794], ["O", 0.9238, 0.5427, 0.9711], ["Ti", 0.0442, 0.6873, 0.5078], ["Ti", 0.2346, 0.0417, 0.8917], ["O", 0.5686, 0.2686, 0.1119], ["O", 0.8808, 0.0311, 0.6706], ["O", 0.213, 0.8672, 0.9004], ["O", 0.707, 0.0023, 0.9942], ["O", 0.1018, 0.3077, 0.3245], ["O", 0.9992, 0.741, 0.8515], ["O", 0.9118, 0.0668, 0.9215], ["Zr", 0.988, 0.1711, 0.773], ["O", 0.7205, 0.135, 0.2043], ["Zr", 0.3523, 0.7868, 0.9931], ["Ti", 0.1766, 0.7261, 0.2253], ["Ti", 0.7379, 0.3135, 0.1728], ["Ti", 0.915, 0.7906, 0.2412], ["Ti", 0.2924, 0.0131, 0.1695], ["O", 0.6715, 0.3364, 0.3662], ["O", 0.5696, 0.702, 0.6442], ["O", 0.207, 0.6638, 0.0612], ["O", 0.0137, 0.6263, 0.1907], ["O", 0.705, 0.842, 0.7664], ["Ti", 0.8544, 0.6599, 0.8795], ["Ti", 0.5591, 0.5868, 0.5155], ["O", 0.3835, 0.9935, 0.006], ["O", 0.7083, 0.5753, 0.4263], ["Zr", 0.5523, 0.0823, 0.0646], ["O", 0.4099, 0.3215, 0.3487], ["O", 0.8035, 0.2214, 0.7774], ["O", 0.5541, 0.6858, 0.1309], ["O", 0.6377, 0.3933, 0.7701], ["O", 0.9647, 0.5421, 0.4203], ["Ti", 0.8137, 0.3984, 0.7307], ["O", 0.9805, 0.3675, 0.7716], ["Ti", 0.4346, 0.0705, 0.628], ["Ti", 0.628, 0.5982, 0.2466], ["O", 0.8233, 0.3702, 0.5668], ["O", 0.4908, 0.6097, 0.3621], ["O", 0.418, 0.785, 0.7972], ["O", 0.353, 0.0727, 0.7701], ["Ti", 0.8525, 0.0858, 0.0784], ["Ti", 0.6916, 0.017, 0.336], ["O", 0.1641, 0.7261, 0.4055], ["O", 0.4477, 0.8966, 0.5683], ["O", 0.4501, 0.3758, 0.9408], ["O", 0.8226, 0.5647, 0.7398], ["Ti", 0.5273, 0.5215, 0.0108], ["O", 0.0693, 0.0353, 0.4881], ["O", 0.5782, 0.1115, 0.4165], ["O", 0.6104, 0.0263, 0.6659], ["O", 0.874, 0.3907, 0.2697], ["O", 0.9286, 0.8048, 0.4026], ["Ti", 0.2697, 0.3475, 0.9168], ["O", 0.1795, 0.0728, 0.0593], ["Ti", 0.6213, 0.8704, 0.6027], ["Ti", 0.1219, 0.2192, 0.1719], ["O", 0.6857, 0.8748, 0.4578], ["O", 0.7961, 0.7694, 0.9944], ["O", 0.0882, 0.2361, 0.6228], ["Ti", 0.5856, 0.7383, 0.837], ["O", 0.1042, 0.0134, 0.7749], ["O", 0.9892, 0.815, 0.6162], ["O", 0.2752, 0.2921, 0.0893], ["O", 0.3115, 0.8388, 0.1806], ["O", 0.8325, 0.9259, 0.1825], ["O", 0.8338, 0.0512, 0.4108], ["O", 0.7542, 0.7119, 0.2291], ["Ti", 0.3707, 0.7605, 0.6391], ["Zr", 0.1728, 0.1879, 0.4625], ["Ti", 0.5432, 0.2713, 0.4521], ["O", 0.6514, 0.6018, 0.9061], ["O", 0.1695, 0.4766, 0.8902], ["O", 0.5746, 0.1589, 0.8759], ["O", 0.551, 0.8326, 0.9716], ["O", 0.214, 0.7894, 0.6629], ["O", 0.4189, 0.1194, 0.1967], ["O", 0.8136, 0.2591, 0.0433], ["O", 0.5929, 0.9398, 0.1985], ["O", 0.071, 0.403, 0.1149], ["O", 0.1629, 0.2159, 0.8784], ["Ti", 0.514, 0.297, 0.7898], ["Ti", 0.4201, 0.3138, 0.1748], ["Ti", 0.0772, 0.5459, 0.0274], ["Zr", 0.3325, 0.4915, 0.414], ["O", 0.2059, 0.533, 0.2907], ["O", 0.3248, 0.3499, 0.7565], ["O", 0.5112, 0.2282, 0.6259], ["O", 0.0989, 0.5703, 0.617], ["O", 0.4431, 0.4763, 0.1623], ["O", 0.5159, 0.4339, 0.5317], ["Ti", 0.9305, 0.9633, 0.5181], ["Ti", 0.0884, 0.8439, 0.7592], ["O", 0.2356, 0.3782, 0.5168], ["O", 0.0725, 0.8477, 0.201], ["Ti", 0.6795, 0.8217, 0.1016], ["O", 0.2021, 0.1095, 0.2818], ["Zr", 0.7336, 0.0514, 0.8097], ["Zr", 0.1477, 0.41, 0.6835], ["O", 0.6769, 0.4777, 0.1389], ["O", 0.3308, 0.1179, 0.5106], ["O", 0.9805, 0.144, 0.1678], ["O", 0.3693, 0.6138, 0.5553]]}, "structure_after_r2scan": {"lattice_angstrom": [[11.21, -0.365, 0.148], [-0.365, 10.693, -0.058], [0.148, -0.058, 10.907]], "sites_fractional": [["O", 0.3715, 0.5832, 0.0016], ["Ti", 0.8084, 0.4435, 0.4215], ["Ti", 0.0402, 0.4679, 0.2836], ["O", 0.9158, 0.548, 0.9794], ["Ti", 0.0483, 0.6865, 0.5122], ["Ti", 0.2339, 0.0496, 0.892], ["O", 0.5699, 0.235, 0.1249], ["O", 0.892, 0.0367, 0.6715], ["O", 0.2145, 0.8676, 0.8827], ["O", 0.7077, 0.9992, 0.9977], ["O", 0.1044, 0.3161, 0.3264], ["O", 0.998, 0.757, 0.8553], ["O", 0.9115, 0.0704, 0.9169], ["Zr", 0.9951, 0.1765, 0.7728], ["O", 0.7467, 0.1327, 0.2258], ["Zr", 0.3361, 0.7765, 0.9813], ["Ti", 0.1807, 0.7258, 0.234], ["Ti", 0.7344, 0.3018, 0.1756], ["Ti", 0.9361, 0.7984, 0.2375], ["Ti", 0.2602, 0.9958, 0.1692], ["O", 0.6686, 0.3353, 0.3693], ["O", 0.5674, 0.7074, 0.6468], ["O", 0.179, 0.6823, 0.0515], ["O", 0.0147, 0.6366, 0.2043], ["O", 0.7009, 0.8597, 0.7533], ["Ti", 0.8628, 0.6596, 0.875], ["Ti", 0.5631, 0.6052, 0.504], ["O", 0.3634, 0.9823, 0.0008], ["O", 0.714, 0.5795, 0.4212], ["Zr", 0.5343, 0.0451, 0.0555], ["O", 0.399, 0.2911, 0.3568], ["O", 0.8142, 0.2233, 0.7785], ["O", 0.5721, 0.6755, 0.1234], ["O", 0.6526, 0.3771, 0.7821], ["O", 0.9662, 0.5407, 0.4266], ["Ti", 0.8226, 0.3924, 0.729], ["O", 0.9876, 0.3746, 0.7583], ["Ti", 0.4334, 0.0769, 0.6343], ["Ti", 0.6483, 0.5979, 0.2424], ["O", 0.8171, 0.3676, 0.5657], ["O", 0.5083, 0.6273, 0.3498], ["O", 0.4099, 0.7362, 0.8086], ["O", 0.3618, 0.0995, 0.7837], ["Ti", 0.8553, 0.0888, 0.0764], ["Ti", 0.6801, 0.0163, 0.3466], ["O", 0.1608, 0.7429, 0.4062], ["O", 0.445, 0.8992, 0.5947], ["O", 0.4552, 0.3589, 0.9551], ["O", 0.8234, 0.5688, 0.7423], ["Ti", 0.5075, 0.5219, 0.03], ["O", 0.0643, 0.0533, 0.4757], ["O", 0.5676, 0.1075, 0.423], ["O", 0.6171, 0.0445, 0.6605], ["O", 0.8751, 0.3915, 0.2707], ["O", 0.9276, 0.8116, 0.3974], ["Ti", 0.2746, 0.3681, 0.9216], ["O", 0.1715, 0.0698, 0.0549], ["Ti", 0.6151, 0.8834, 0.6011], ["Ti", 0.127, 0.2273, 0.1714], ["O", 0.6524, 0.8587, 0.4453], ["O", 0.746, 0.7514, 0.9481], ["O", 0.1104, 0.2397, 0.6265], ["Ti", 0.5887, 0.7412, 0.84], ["O", 0.1112, 0.0218, 0.7721], ["O", 0.9957, 0.8187, 0.6129], ["O", 0.2798, 0.2911, 0.0933], ["O", 0.3165, 0.8259, 0.1789], ["O", 0.853, 0.9165, 0.1467], ["O", 0.8172, 0.0345, 0.4298], ["O", 0.7736, 0.7142, 0.209], ["Ti", 0.3686, 0.7479, 0.6442], ["Zr", 0.1917, 0.2, 0.4603], ["Ti", 0.5366, 0.2732, 0.4568], ["O", 0.5882, 0.5836, 0.8898], ["O", 0.1626, 0.4858, 0.8874], ["O", 0.5796, 0.1448, 0.8834], ["O", 0.5354, 0.8408, 0.973], ["O", 0.2203, 0.7941, 0.6554], ["O", 0.4047, 0.0908, 0.1926], ["O", 0.8092, 0.2586, 0.042], ["O", 0.6037, 0.9323, 0.1985], ["O", 0.0759, 0.4088, 0.1166], ["O", 0.1676, 0.2298, 0.8828], ["Ti", 0.5231, 0.2866, 0.8072], ["Ti", 0.422, 0.2795, 0.1799], ["Ti", 0.0712, 0.5471, 0.0189], ["Zr", 0.3545, 0.4911, 0.3795], ["O", 0.2114, 0.548, 0.2883], ["O", 0.331, 0.3806, 0.7654], ["O", 0.509, 0.2412, 0.6298], ["O", 0.1057, 0.5773, 0.6182], ["O", 0.4435, 0.4526, 0.1991], ["O", 0.5127, 0.4458, 0.5122], ["Ti", 0.9346, 0.9666, 0.5179], ["Ti", 0.0969, 0.8506, 0.7523], ["O", 0.2489, 0.3924, 0.5085], ["O", 0.0963, 0.8701, 0.2111], ["Ti", 0.6946, 0.8264, 0.0964], ["O", 0.2003, 0.118, 0.2787], ["Zr", 0.7366, 0.0502, 0.8102], ["Zr", 0.1644, 0.4186, 0.6806], ["O", 0.6733, 0.4655, 0.144], ["O", 0.325, 0.1069, 0.5258], ["O", 0.9844, 0.1533, 0.1576], ["O", 0.3745, 0.6251, 0.5296]]}, "run_times": ["r²SCAN and HSE06 on the channel's crystal in our DFT code (8 atoms): 227 s on 16 vCPUs (AMD EPYC).", "melt and quench of the insulator on the channel with PET-MAD, 10 runs (224 atoms): 1,045 to 4,092 s each on 16 vCPUs (AMD EPYC).", "r²SCAN relaxation of the stack in our DFT code, 10 runs (224 atoms): 155 to 643 s each on 16 vCPUs (AMD EPYC, Intel Xeon).", "melt, quench and vibrations of the glass with PET-MAD, on its energy's gradient, 6 runs (105 atoms): 2,030 to 4,147 s each on 4 vCPUs (AMD EPYC, Intel Xeon).", "r²SCAN relaxation of the glass in our DFT code, 6 runs (105 atoms): 152 to 513 s each on 16 vCPUs (AMD EPYC, Intel Xeon).", "levels of the glass in our DFT code, once with HSE06 and twice with dielectric-dependent PBE0, 6 runs (105 atoms): 256 to 334 s each on 16 vCPUs (AMD EPYC)."]}